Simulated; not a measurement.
{"formula": "SnGe(PO4)2", "space_group": "C2/m", "property": "Mössbauer parameters", "of": {"nucleus": "119Sn"}, "method": {"name": "r²SCAN", "program": "dft", "known_error": "In our tests its isomer shifts missed 27 measured ones by 0.12 mm/s on average, and its splittings were typically a quarter off, and too large for tin(II)."}, "notes": ["The parameters are for atoms at rest. Velocities are for the γ ray of 23.87 keV. The splitting has the sign of eQVzz, for the excited level's tabulated quadrupole moment Q of −132 mb (Stone, IAEA, INDC(NDS)-0833, 2021).", "The isomer shift is against CaSnO₃ or SnO₂, from the density at the nucleus by a straight line that is fitted to the measured shifts of 27 sites. How well it ranks similar crystals hasn't been tested.", "Spin–orbit coupling is left out, which can move the gradients at and beside Sn. In our tests it moved some heavy elements' by next to nothing, and Bi's in Bi₂Se₃ by over half.", "The remaining notes are on the crystal's structure and ground state.", "The gap in r²SCAN is typically 20 to 30% too narrow, by our tests."], "values": {"sites": {"Sn": {"isomer_shift_mm_per_s": 4.67, "quadrupole_splitting_mm_per_s": 0.7, "Vzz_1e21_V_per_m2": -8.18, "asymmetry": 0.41, "Vzz_axis": "at 29° to its shortest bond (to O)"}}}, "structure": {"cell": {"a": 7.846, "b": 5.111, "c": 7.329, "beta": 93.12}, "sites": [["Sn", "2a", 0, 0, 0], ["Ge", "2c", 0, 0, 0.5], ["P", "4i", 0.3641, 0, 0.707], ["O", "4i", 0.231, 0, 0.5475], ["O", "4i", 0.301, 0, 0.8976], ["O", "8j", 0.0214, 0.2528, 0.3136]], "relaxed_in": "r²SCAN", "starting_structure": "a calculated one from the Open Quantum Materials Database"}, "ground_state": {"method": "r²SCAN", "program": "dft", "energy_above_hull_meV_per_atom": 37, "magnetic_order": "none"}, "notes_on_the_results": {"notes": ["By Löwdin's projections, Sn's valence shell holds 1.96 s and 0.90 p electrons, of which the p orbital along the axis of Vzz holds 0.36 electrons, and the two across it 0.27 each on average. These counts move charge from anions to cations, so they compare only between sites with like neighbours, and to about 0.03 electron. In our tests an imbalance of under 0.2 electron followed the gradient poorly. In a few test crystals an s electron was worth about +3.6 mm/s of shift, and a p electron −0.4."]}, "run_times": {"this_property": ["r²SCAN single point with electric field gradients (12 atoms, 288 k-points): 14 s on 4 vCPUs (AMD EPYC).", "r²SCAN single point (12 atoms, 288 k-points): 22 s on 4 vCPUs (AMD EPYC).", "Together these used 2.4 vCPU-minutes."]}}